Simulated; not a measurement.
{"formula": "Na2PaHfTe4", "space_group": "P2/m", "property": "relaxed structure and formation energy", "method": {"name": "r²SCAN+rVV10", "program": "dft", "known_error": "On compounds of Pa to Cm in our tests, with or without rVV10, it missed over 50 measured formation enthalpies by 0.07 to 0.08 eV per atom and 147 volumes by 2.2% on average. Its competing phases and elements may have used any of our builds. Put on one zero, their energies agreed within 0.13 meV per atom in nine of ten, but about one magnetic run in fifty ended in another state."}, "notes": ["A learned potential took the relaxation's first steps, and DFT finished it. No distortion of lower symmetry was looked for, except any that an order of spins or orbitals brings, so the crystal may be unstable against one.", "The values with spin–orbit coupling rest on a further run, with no atom moved and the spins started along c. All the others leave it out. With Pa to Cm we haven't tested the coupling's effect on the formation energy against measurement, and it can differ much between functionals and between programs.", "The hull is built from a list of measured and predicted phases of these elements, in the same method. Most of those were relaxed by a learned potential and then loosely by DFT, which in a few left the potential's cell as it was.", "In our tests the cohesive energies of 22 transition metals missed by 0.4 eV per atom on average, and a compound carries its elements' errors in proportion.", "In our tests the cohesive energies of Th to Cm missed by up to 1 eV per atom.", "The states at the Fermi level are averaged over about 0.1 eV.", "A label such as Na1 counts that element's sites, in the structure's order.", "Our list of phases has no other structure of this formula, so none was compared.", "Few compounds of Pa have been made, so a missing competing phase is likelier than usual.", "A partly filled 5f shell has several states in r²SCAN, and a calculation can end in one that is up to 0.1 eV per atom above the lowest, with another gap and another ranking of the magnetic orders. In our tests, r²SCAN's volumes for metals with moments on uranium, plutonium or americium ran from 6% too small to 15% too large.", "Protactinium has no stable isotope, so this crystal is radioactive.", "DFT can miss strong correlation in the 5f bands of protactinium, so the real states at the Fermi level may be quite different.", "r²SCAN+rVV10 can give a metal moments that are too large, or that the real one lacks, and can choose the wrong order."], "caution": "Some of these results are doubtful; see the notes after them.", "values": {"formation_energy_eV_per_atom": -1.014, "energy_above_hull_meV_per_atom": 62, "cohesive_energy_eV_per_atom": 4.24, "band_gap_eV": 0.0, "states_at_fermi_level_per_eV_per_atom": 0.43, "unenhanced_sommerfeld_coefficient_mJ_per_K2_per_mol_of_atoms": 1.01, "density_g_per_cm3": 6.87, "volume_Å3_per_atom": 29.2, "magnetic_order": "ferromagnetic", "kind_of_order_is_decided_in_this_method": false, "net_moment_μB_per_formula_unit": 2.55, "formation_energy_with_spin_orbit_eV_per_atom": -1.006, "band_gap_with_spin_orbit_eV": 0.0, "states_at_fermi_level_with_spin_orbit_per_eV_per_atom": 0.46, "dimensions_of_bonding": 3, "is_polar": false, "nearest_neighbours_Å": {"Hf–Te": 2.95, "Pa–Te": 3.08, "Na–Te": 3.1}, "neighbours": {"Na1": "6 Te (2 at 3.21 and 4 at 3.24 Å) [NaTe₆ octahedron, angles 80 to 100°]", "Na2": "6 Te at 3.10 Å [NaTe₆ octahedron, angles 80 to 100°]", "Pa": "6 Te (2 at 3.08 and 4 at 3.09 Å) [PaTe₆ octahedron, angles 85 to 95°]", "Hf": "6 Te (4 at 2.95 and 2 at 2.96 Å) [HfTe₆ octahedron, angles 85 to 95°]", "Te1": "1 Hf at 2.96 Å, 2 Pa at 3.09 Å and 3 Na (2 at 3.10 and 1 at 3.21 Å)", "Te2": "2 Hf at 2.95 Å, 1 Pa at 3.08 Å and 3 Na (1 at 3.10 and 2 at 3.24 Å)"}, "lowest_mixture_of_other_formulas": [{"formula": "Na2PaTe3", "space_group": "C2/m", "share_of_atoms": 0.75, "formation_energy_eV_per_atom": -1.164, "structure_is_from": "Alexandria"}, {"formula": "Hf3Te2", "space_group": "I4/mmm", "share_of_atoms": 0.134, "formation_energy_eV_per_atom": -0.709, "structure_is_from": "the Materials Project"}, {"formula": "Hf5Te8", "space_group": "C2/m", "share_of_atoms": 0.116, "formation_energy_eV_per_atom": -0.935, "structure_is_by_analogy": true}], "energy_above_that_mixture_meV_per_atom": 62}, "structure": {"cell": {"a": 7.257, "b": 4.17, "c": 8.075, "beta": 107.05}, "sites": [["Na", "1a", 0, 0, 0], ["Na", "1e", 0.5, 0.5, 0], ["Pa", "1f", 0, 0.5, 0.5], ["Hf", "1g", 0.5, 0, 0.5], ["Te", "2m", 0.2619, 0, 0.7408], ["Te", "2n", 0.2727, 0.5, 0.2712]], "relaxed_in": "r²SCAN+rVV10", "before_relaxation": {"source": "a calculated one from the Alexandria database", "space_group": "P2/m", "cell": {"a": 7.233, "b": 4.162, "c": 8.258, "beta": 106.68}, "sites": [["Na", "1a", 0, 0, 0], ["Na", "1e", 0.5, 0.5, 0], ["Pa", "1f", 0, 0.5, 0.5], ["Hf", "1g", 0.5, 0, 0.5], ["Te", "2m", 0.26, 0, 0.7365], ["Te", "2n", 0.2728, 0.5, 0.2744]]}}, "notes_on_the_results": {"notes": ["Another state ties with parallel spins, which are shown by convention.", "Through its 6 Te, Na1 shares edges with 6 Na, 4 Pa and 2 Hf, and corners with 6 Hf. Through its 6 Te, Na2 shares edges with 6 Na, 2 Pa and 4 Hf, and corners with 6 Pa. Through its 6 Te, Pa shares edges with 6 Na, 2 Pa and 4 Hf, and corners with 6 Na. Through its 6 Te, Hf shares edges with 6 Na, 4 Pa and 2 Hf, and corners with 6 Na.", "The formation energy is relative to bcc Na, tetragonal Pa, hcp Hf and trigonal Te.", "The moments on protactinium are the spins alone, without the orbital moment, which opposes the spin and is usually as large or larger. The real moments on protactinium, and their order, may be quite different, and in many such metals they vanish.", "The magnetic order is undecided, since the lowest states are too close to rank with confidence."]}, "run_times": {"relaxation_and_ground_state": ["The learned potential PET-MAD, first guess at the structure, which DFT may not use (8 atoms): 11 s on 4 vCPUs (AMD EPYC).", "r²SCAN+rVV10 single point, 2 runs (8 atoms): 20 s (36 k-points, spin-polarised) and 21 s (200 k-points, light settings) on 4 vCPUs (Intel Xeon).", "r²SCAN+rVV10 single point, 25 runs (spin-polarised): from 7 s (8 atoms, 200 k-points, light settings) to 2.0 min (32 atoms, 60 k-points, light settings) on 16 vCPUs, summing to 16 min.", "r²SCAN+rVV10 relaxation (8 atoms, 168 k-points, spin-polarised, 5 steps): 51 s on 16 vCPUs (Intel Xeon).", "r²SCAN+rVV10 single point with band energies (8 atoms, 384 k-points, bands at 272 k-points, spin-polarised): 71 s on 16 vCPUs (Intel Xeon).", "r²SCAN+rVV10 single point with density of states (8 atoms, 80 k-points, 640-point k-mesh for the density of states, spin-polarised): 18 s on 16 vCPUs (Intel Xeon).", "r²SCAN+rVV10+SOC single point with density of states (8 atoms, 80 k-points, 640-point k-mesh for the density of states): 59 s on 16 vCPUs (Intel Xeon).", "Together these used 5.2 vCPU-hours."]}}